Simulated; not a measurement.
{"formula": "MoTeO6", "space_group": "R-3", "property": "point defect", "of": {"defect": "Co on Mo's site"}, "method": {"name": "HSE06 supercell at one k-point, with the atoms held where r²SCAN left them after a search in PBEsol, and corrected for its size", "program": "VASP 6.6.1, with our DFT code for the band gap and the permittivities, and pydefect 0.10.1 for the correction", "known_error": "Twelve levels of V to Ni in five semiconductors, none an oxide or halide, lay 0.2 eV too near the valence band on average and up to 0.75."}, "notes": ["Charges from +3 to −3 were calculated, in a supercell of 64 atoms whose images lie 10.1 Å apart. There, at one mean-value k-point, away from Γ, VASP relaxed 32 defect structures with PBEsol, and then, with r²SCAN, the best at each charge that the defect held. A relaxation stops, often at its first step in the second functional, once it is predicted to gain under 4 meV more in the first or 8 meV in the second, and that gain is counted. One that runs out of steps may have up to 50 meV left. The size correction (after Kumagai and Oba) uses a static permittivity of 50 to 61 by axis.", "VASP then ran HSE06 on seven of the defect's structures and on the perfect cell, with the atoms held. Those are the states that were stable in r²SCAN or might become so, with any other spin that lay lowest in PBEsol but that neither of the two could hold, and the hybrid hasn't tested any other charge. The valence-band top is the perfect cell's highest level, moved by r²SCAN's step from its k-point to the true top, and the gap of 2.9 eV is HSE06's by our DFT code. These values leave out spin–orbit coupling, which hardly changes the ground state's gap.", "The remaining notes are on the crystal's structure and ground state.", "The gap in r²SCAN is typically 20 to 30% too narrow, by our tests."], "caution": "Some of these results are doubtful; see the notes after them.", "values": {"stable_charges": null, "transition_levels": null}, "structure": {"cell": {"a": 5.05, "c": 13.12}, "sites": [["Mo", "3a", 0, 0, 0], ["Te", "3b", 0, 0, 0.5], ["O", "18f", -0.0002, 0.3927, 0.2506]], "relaxed_in": "r²SCAN", "starting_structure": "a calculated one from the Alexandria database"}, "ground_state": {"method": "r²SCAN", "program": "our DFT code", "energy_above_hull_meV_per_atom": 56, "magnetic_order": "none"}, "notes_on_the_results": {"notes": ["Its levels in HSE06 aren't settled, since not every run finished soundly.", "Counting from the valence-band top, the study from r²SCAN's energies, in the same gap, has (+2/−1) at 1.33 eV; (−1/−2) at 1.52 eV; (−2/−3) at 2.38 eV.", "These further numbers aren't settled. By HSE06's own states, at +2, +1, 0, −1, −2 and −3, (+2/−2) lies 1.29 eV above the valence-band top, and (−2/−3) lies 0.95 eV below the conduction-band bottom."]}, "run_times": {"this_property": ["Our DFT code, r²SCAN single point (8 atoms, 98 k-points): 6 s on 4 vCPUs (Intel Xeon).", "Our DFT code, HSE06 single point with band energies (8 atoms, 98 k-points, bands at 3 k-points): 28 s on 16 vCPUs (Intel Xeon).", "Our DFT code, r²SCAN single point with band energies (8 atoms, 6×6×6 k-mesh, bands at 4 k-points): 7 s on 4 vCPUs (Intel Xeon).", "Our DFT code, r²SCAN DFPT Γ-point phonons, permittivity and Born charges with their ground state (8 atoms, 162 k-points, further k-points of its own for the field's response): 69 s on 16 vCPUs (Intel Xeon).", "pydefect, finite-size charge corrections, 44 runs: 2 to 3 s each on 4 vCPUs, summing to 93 s.", "Its runs, timed or not, include those on the perfect crystal, and the semilocal search for the defect's structures."]}}